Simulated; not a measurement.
{"formula": "LiCdP", "space_group": "F-43m", "property": "an insulator's quasiparticle gap, as photoemission measures it", "method": {"name": "G₀W₀, starting from the crystal as relaxed in r²SCAN", "program": "dft", "settings": {"start": "PBE"}, "as_run": ["G₀W₀ from PBE, by the DFT code, on the structure that r²SCAN relaxed in the DFT code, with the screening's full dependence on frequency and without spin–orbit coupling or phonons."], "by_quantity": ["band gap, least direct gap: G₀W₀ from PBE"], "in_general": "One step of many-body perturbation theory corrects a starting functional's band edges for screened exchange and correlation. Excitons, phonons and spin–orbit coupling, which usually lower absorption edges, are left out. Started from r²SCAN it averaged 0.1 eV above 24 simple solids' measured gaps, and started from HSE06 0.3, scattering by 0.2. From r²SCAN, shallow filled d levels left gaps too narrow, by 1.4 eV in CuCl and 0.5 in ZnO, probably partly because our basis is incomplete. The DFT code calculates the quasiparticle levels. Our own scripts extrapolate them in plane waves and k-points, interpolate the corrections onto the crystal's denser bands, and for heavy atoms may estimate spin–orbit coupling from its effect in r²SCAN.", "caveats": ["One step of GW depends on its start. From PBE it usually leaves gaps too narrow, most with shallow filled d levels, or where it more than doubles PBE's gap."]}, "notes": ["G₀W₀ from PBE, by the DFT code, on the structure that r²SCAN relaxed in the DFT code, with the screening's full dependence on frequency and without spin–orbit coupling or phonons."], "structure": {"cell": {"a": 6.092}, "sites": [["Li", "4a", 0, 0, 0], ["Cd", "4b", 0.5, 0.5, 0.5], ["P", "4c", 0.25, 0.25, 0.25]], "relaxed_in": "r²SCAN", "starting_structure": "a calculated one from the Open Quantum Materials Database"}, "values": {"band_gap_by_G₀W₀_from_PBE_in_eV": 1.21, "least_direct_gap_by_G₀W₀_from_PBE_in_eV": 1.21, "excess_of_the_least_direct_gap_over_the_band_gap_by_G₀W₀_from_PBE_in_eV": 0}, "notes_on_the_results": {"notes": ["Band gap by G₀W₀: 1.21 eV, direct, at Γ.", "In PBE, G₀W₀'s two edge states lie 0.66 eV apart. With bare exact exchange in place of PBE's exchange and correlation they would lie 5.8 eV apart, so screening takes back 4.6 eV. The quasiparticles' weights Z are 0.74 at the top and 0.76 at the bottom.", "Convergence: 343 k-points, with the screening and the empty bands cut off at 100 eV, give an unconverged 1.12 eV. Extrapolating the mesh, from 125 and 343 points, changes that by +0.04 eV. Extrapolating the basis, by runs with harder PAW files and cutoffs of up to 600 eV on a coarser mesh, changes it by +0.05 eV. The numerical error is about ±0.06 eV, mostly from the basis.", "Spin–orbit coupling changes r²SCAN's gap by under 0.02 eV."], "on_the_method": {"caveats": ["The numerical error is about ±0.06 eV, mostly from the basis."], "uncertainty_of_the_calculation": {"band gap": "0.06 eV"}}}, "run_times": {"this_calculation": ["G₀W₀@PBE quasiparticle energies with their ground state, 6 runs (3 atoms): from 2 s (2×2×2 k-mesh, 142 bands, 100 eV screening cutoff) to 3.0 min (2×2×2 k-mesh, 1,900 bands, 600 eV screening cutoff) on 4 vCPUs (AMD EPYC), summing to 6.7 min.", "r²SCAN single point with band energies (3 atoms, 6×6×6 k-mesh, bands at 28 k-points): 4 s on 4 vCPUs (Intel Xeon).", "r²SCAN+SOC single point with band energies (3 atoms, 6×6×6 k-mesh, with a search for the band edges over many further k-points): 5 s on 4 vCPUs (AMD EPYC).", "Together these used 27 vCPU-minutes."]}}